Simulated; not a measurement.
{"material": "amorphous Sc₁O₀.₉₁N₀.₃₉ on monolayer WSe₂", "family": "amorphous insulators on monolayer channels", "design": {"channel": "WSe2", "host": "Sc", "guest": null, "share": 0.1, "nitrogen": 0.3}, "what": "one periodic stack of partly crystallised Sc₁O₀.₉₁N₀.₃₉ and monolayer WSe₂, with two interfaces", "formula": "Sc57W12H8N23O55Se24", "method": "A stack is periodic, with one perfect trigonal prismatic sheet of 12 formula units between the two faces of a film of the insulator. The film was melted and quenched alone by the learned potential PET-MAD, with every mass set to 25 u, and four hydrogens on each face, which extra anions balance (two H₂O in an oxide). Restraints kept it within 21 Å, the anions apart, and each hydrogen on an anion near its face. That potential, with D3's dispersion, laid the sheet on the film and set the stack's height. Then r²SCAN+rVV10 relaxed its atoms for up to about eight steps at Γ, and r²SCAN at one other k-point lined up the sheet and the film's middle by the potentials at their atoms. The insulator's edges are medians over 6 cells of the glass alone, which PET-MAD quenched and r²SCAN relaxed. They are from PBE0 with 1/ε∞ of exact exchange, in one snapshot of PET-MAD's zero-point and 300 K vibrations. The sheet is cut from the 2H crystal, as r²SCAN+rVV10 relaxes that. Its edges are the free sheet's in HSE06, each moved as spin–orbit coupling moves r²SCAN's. The code is our DFT code, but for the crystal, the spin–orbit shifts and the glass's ε∞, which are VASP's.", "check_against_measurements": {"summary": "This method failed its check, against 20 barriers for holes by photoemission on MoS₂ and WS₂ of one or more layers. A change of insulator was 1.31 eV off (root mean square), where 0.5 was allowed and predicting no change gives 1.28. The values were 1.0 eV off, and the worst, one each of TiO₂ and ZnO, 2.5 eV. Three changes of channel on silica were 0.95 eV off, against 0.57. Six conduction edges by internal photoemission were from 0.4 eV too low to 1.4 eV too high. These figures are from before hydrogen was tethered to the anions in the melt. The channel's gap, which the barrier for electrons subtracts, is unchecked, as are the density, the permittivity and the bonds.", "properties": {}}, "caveats": ["The barriers rest on the dipoles of the film's faces, which the potential and the assumed amount of hydrogen set, and the standard errors leave that out. The potential feels no long-range field, and nothing keeps a film unpolarised. So a stack's barriers are for the film's middle, between faces whose own can differ by 2 eV. An insulator that is grown on a sheet may meet it quite differently, and its screening of the sheet's gap isn't included.", "A stack has a gap if r²SCAN gives it over 0.3 eV at its one k-point. The others are averaged in, and the mean is unsound if they are the majority.", "By our own rule, a cell is partly crystallised if its cations' strongest Bragg peak is over half a perfect crystal's. Glassy ones have 0.15 to 0.4 of it, and some lie between.", "The hybrid's gaps of these glasses can miss those of real films by about 2 eV either way. Silica's is 9.9 eV against a measured 8.9 (Afanas'ev and Stesmans, 2000).", "The quick quench leaves defects in some films, such as molecules of water, or silicon with under four anions."], "this_stack": {"electron_barrier_ev": 1.767, "hole_barrier_ev": 0.439, "r2scan_gap_at_one_k_point_ev": 1.535}, "mean_of_all_stacks": {"electron_barrier_ev": 1.882, "hole_barrier_ev": 0.324, "percent_with_a_gap": 100.0}, "partly_crystallised": true, "strongest_bragg_peak_of_the_cations": 0.634, "closest_pair_across_without_hydrogen": {"atoms": "Se–O", "angstrom": 3.03}, "hydrogens_on_no_anion": 0, "quench_ps": 14.4, "structure_from_learned_potential": {"lattice_angstrom": [[11.424, 0.0, 0.0], [-5.712, 9.894, 0.0], [0.0, 0.0, 24.63]], "sites_fractional": [["W", 0.1645, 0.6308, 0.0635], ["Se", 0.8301, 0.297, 0.9968], ["Se", 0.8317, 0.2988, 0.1321], ["W", 0.3357, 0.9647, 0.0627], ["Se", 0.9972, 0.6286, 0.9954], ["Se", 0.9965, 0.6313, 0.1301], ["W", 0.1638, 0.1325, 0.063], ["Se", 0.8288, 0.7978, 0.9953], ["Se", 0.8332, 0.7985, 0.1318], ["W", 0.3318, 0.4652, 0.0642], ["Se", 0.9963, 0.1308, 0.9962], ["Se", 0.9978, 0.1311, 0.1311], ["W", 0.4992, 0.7983, 0.0653], ["Se", 0.1648, 0.464, 0.9963], ["Se", 0.1642, 0.4646, 0.1308], ["W", 0.4979, 0.2983, 0.0646], ["Se", 0.1647, 0.9645, 0.996], ["Se", 0.1641, 0.9597, 0.1259], ["W", 0.6652, 0.6322, 0.0644], ["Se", 0.3322, 0.2991, 0.9963], ["Se", 0.3288, 0.2971, 0.1317], ["W", 0.8308, 0.964, 0.0645], ["Se", 0.4986, 0.6322, 0.9971], ["Se", 0.4981, 0.631, 0.1324], ["W", 0.6643, 0.1314, 0.065], ["Se", 0.3337, 0.7955, 0.9967], ["Se", 0.3304, 0.7979, 0.1312], ["W", 0.8301, 0.4638, 0.0639], ["Se", 0.5007, 0.1337, 0.9963], ["Se", 0.4967, 0.1309, 0.132], ["W", 0.9935, 0.7941, 0.0619], ["Se", 0.6637, 0.4648, 0.9969], ["Se", 0.6648, 0.4652, 0.1321], ["W", 0.9972, 0.2975, 0.064], ["Se", 0.6644, 0.9649, 0.9973], ["Se", 0.6653, 0.9654, 0.1334], ["O", 0.7072, 0.7302, 0.7181], ["N", 0.2996, 0.2399, 0.689], ["O", 0.8124, 0.2956, 0.7064], ["O", 0.6003, 0.8852, 0.3455], ["O", 0.6742, 0.7938, 0.4411], ["Sc", 0.7829, 0.8768, 0.3673], ["N", 0.2713, 0.0894, 0.7887], ["O", 0.8429, 0.9688, 0.2893], ["O", 0.1207, 0.5782, 0.5811], ["O", 0.7529, 0.5079, 0.6049], ["Sc", 0.9427, 0.1661, 0.3101], ["Sc", 0.698, 0.8322, 0.648], ["Sc", 0.8191, 0.3505, 0.3493], ["Sc", 0.1019, 0.5177, 0.6626], ["Sc", 0.8814, 0.7584, 0.8115], ["Sc", 0.2721, 0.4556, 0.747], ["O", 0.4071, 0.6489, 0.769], ["Sc", 0.4225, 0.1078, 0.3134], ["N", 0.7539, 0.4616, 0.2997], ["Sc", 0.4312, 0.2451, 0.7597], ["O", 0.0174, 0.7584, 0.2813], ["O", 0.7136, 0.8291, 0.8201], ["Sc", 0.3912, 0.7882, 0.7278], ["O", 0.4846, 0.7974, 0.6429], ["N", 0.9241, 0.6472, 0.755], ["O", 0.1954, 0.913, 0.4484], ["Sc", 0.2711, 0.7769, 0.5854], ["Sc", 0.5788, 0.4504, 0.3286], ["Sc", 0.6723, 0.3128, 0.6479], ["O", 0.6781, 0.8143, 0.5589], ["Sc", 0.4086, 0.6107, 0.6074], ["Sc", 0.3222, 0.9535, 0.813], ["Sc", 0.9735, 0.2612, 0.4307], ["O", 0.9043, 0.0294, 0.6083], ["O", 0.447, 0.9654, 0.2697], ["O", 0.9785, 0.6112, 0.6557], ["O", 0.1242, 0.1527, 0.3261], ["O", 0.0767, 0.2937, 0.2495], ["O", 0.8344, 0.6424, 0.5035], ["Sc", 0.8692, 0.1639, 0.6564], ["Sc", 0.9357, 0.3024, 0.767], ["O", 0.5387, 0.5307, 0.5124], ["Sc", 0.8783, 0.6584, 0.3414], ["Sc", 0.254, 0.9969, 0.5256], ["N", 0.2354, 0.9643, 0.3333], ["O", 0.1092, 0.4933, 0.7486], ["Sc", 0.583, 0.6397, 0.7804], ["N", 0.259, 0.6989, 0.3454], ["N", 0.4936, 0.0808, 0.3878], ["Sc", 0.7237, 0.218, 0.5188], ["Sc", 0.8389, 0.9976, 0.5278], ["O", 0.0204, 0.7421, 0.8581], ["O", 0.4456, 0.2836, 0.2655], ["Sc", 0.0205, 0.9342, 0.5976], ["N", 0.0029, 0.9669, 0.51], ["O", 0.2405, 0.7363, 0.6674], ["Sc", 0.4484, 0.3348, 0.5392], ["O", 0.5997, 0.296, 0.5053], ["Sc", 0.0515, 0.4018, 0.5412], ["N", 0.6744, 0.0265, 0.4938], ["O", 0.4932, 0.3055, 0.6134], ["Sc", 0.3235, 0.8916, 0.3985], ["O", 0.8856, 0.4226, 0.529], ["O", 0.4249, 0.8088, 0.4352], ["O", 0.3133, 0.4413, 0.3015], ["O", 0.3776, 0.6906, 0.5385], ["Sc", 0.1064, 0.559, 0.3997], ["Sc", 0.6664, 0.0629, 0.4101], ["Sc", 0.7033, 0.6409, 0.5629], ["O", 0.699, 0.579, 0.8198], ["Sc", 0.3236, 0.5209, 0.4894], ["N", 0.6419, 0.4362, 0.4045], ["Sc", 0.1431, 0.1845, 0.5103], ["O", 0.9606, 0.9302, 0.7708], ["N", 0.2877, 0.4833, 0.667], ["Sc", 0.5051, 0.2422, 0.4298], ["O", 0.9636, 0.203, 0.5128], ["Sc", 0.8212, 0.9896, 0.7594], ["Sc", 0.6321, 0.9869, 0.2787], ["N", 0.0128, 0.1863, 0.7215], ["O", 0.1391, 0.2137, 0.4295], ["O", 0.8498, 0.7676, 0.6219], ["O", 0.4442, 0.4405, 0.76], ["N", 0.8977, 0.4235, 0.8255], ["N", 0.0234, 0.3797, 0.3505], ["N", 0.9647, 0.8735, 0.3804], ["O", 0.7906, 0.1248, 0.7964], ["O", 0.7544, 0.17, 0.3048], ["O", 0.3772, 0.2522, 0.3687], ["Sc", 0.0494, 0.6122, 0.8045], ["O", 0.1336, 0.9515, 0.6715], ["N", 0.3847, 0.9831, 0.5793], ["Sc", 0.2229, 0.8009, 0.2843], ["Sc", 0.2293, 0.2567, 0.2594], ["Sc", 0.1754, 0.0614, 0.396], ["O", 0.686, 0.6587, 0.3473], ["N", 0.706, 0.9935, 0.6913], ["Sc", 0.4732, 0.4256, 0.6737], ["O", 0.2102, 0.1123, 0.5807], ["Sc", 0.9476, 0.6007, 0.5729], ["Sc", 0.8023, 0.6208, 0.6804], ["O", 0.5682, 0.5979, 0.6273], ["Sc", 0.6102, 0.5931, 0.433], ["Sc", 0.9832, 0.8091, 0.4596], ["N", 0.514, 0.1236, 0.6826], ["N", 0.4139, 0.5349, 0.4124], ["Sc", 0.157, 0.4749, 0.2858], ["Sc", 0.2746, 0.3562, 0.3779], ["Sc", 0.6333, 0.1161, 0.7505], ["O", 0.158, 0.6223, 0.2383], ["Sc", 0.5558, 0.8263, 0.4961], ["N", 0.946, 0.589, 0.4032], ["Sc", 0.0413, 0.9392, 0.2973], ["O", 0.217, 0.7814, 0.7688], ["O", 0.1458, 0.0625, 0.2329], ["O", 0.0284, 0.3353, 0.6223], ["Sc", 0.7999, 0.4653, 0.4583], ["Sc", 0.1285, 0.0802, 0.7352], ["Sc", 0.7422, 0.445, 0.7859], ["O", 0.5942, 0.2494, 0.7931], ["N", 0.7856, 0.2736, 0.4291], ["O", 0.7202, 0.1846, 0.6019], ["O", 0.282, 0.8949, 0.8888], ["Sc", 0.1016, 0.776, 0.7039], ["N", 0.1327, 0.4581, 0.4633], ["Sc", 0.4379, 0.7081, 0.3722], ["O", 0.479, 0.944, 0.7779], ["Sc", 0.5534, 0.01, 0.6291], ["O", 0.1059, 0.8065, 0.5594], ["O", 0.8576, 0.0814, 0.3896], ["N", 0.2679, 0.376, 0.5534], ["O", 0.3302, 0.1827, 0.4828], ["Sc", 0.3442, 0.1087, 0.6417], ["Sc", 0.1814, 0.2874, 0.6353], ["O", 0.6498, 0.4355, 0.707], ["H", 0.7679, 0.4625, 0.2586], ["H", 0.1416, 0.0274, 0.1968], ["H", 0.0961, 0.6061, 0.2087], ["H", 0.4887, 0.2949, 0.2306], ["H", 0.8533, 0.3655, 0.859], ["H", 0.3243, 0.9526, 0.9195], ["H", 0.6881, 0.8603, 0.8518], ["H", 0.0978, 0.8025, 0.8809]]}, "structure_after_r2scan": {"lattice_angstrom": [[11.424, 0.0, 0.0], [-5.712, 9.894, 0.0], [0.0, 0.0, 24.63]], "sites_fractional": [["W", 0.14, 0.6103, 0.0605], ["Se", 0.8063, 0.2753, 0.993], ["Se", 0.8065, 0.2757, 0.1292], ["W", 0.3072, 0.9423, 0.0602], ["Se", 0.9719, 0.6077, 0.9924], ["Se", 0.9721, 0.6083, 0.1283], ["W", 0.1378, 0.1092, 0.0614], ["Se", 0.8047, 0.7751, 0.9926], ["Se", 0.8057, 0.7752, 0.129], ["W", 0.3061, 0.4437, 0.0609], ["Se", 0.9725, 0.1091, 0.9931], ["Se", 0.9718, 0.1087, 0.1295], ["W", 0.4723, 0.7755, 0.061], ["Se", 0.1392, 0.4426, 0.993], ["Se", 0.1392, 0.4441, 0.1283], ["W", 0.4728, 0.2758, 0.0613], ["Se", 0.1369, 0.9421, 0.994], ["Se", 0.1375, 0.9389, 0.127], ["W", 0.6391, 0.6092, 0.061], ["Se", 0.3055, 0.2755, 0.9936], ["Se", 0.3051, 0.277, 0.1288], ["W", 0.8068, 0.9423, 0.0611], ["Se", 0.4726, 0.6094, 0.993], ["Se", 0.4727, 0.6095, 0.1291], ["W", 0.6398, 0.1098, 0.0611], ["Se", 0.307, 0.7758, 0.9925], ["Se", 0.3064, 0.7767, 0.1285], ["W", 0.8061, 0.4415, 0.0608], ["Se", 0.4741, 0.1107, 0.9931], ["Se", 0.4724, 0.1087, 0.1288], ["W", 0.9698, 0.7728, 0.0604], ["Se", 0.6391, 0.442, 0.9932], ["Se", 0.6401, 0.4428, 0.1287], ["W", 0.9726, 0.2753, 0.0612], ["Se", 0.6396, 0.9426, 0.9935], ["Se", 0.6396, 0.9426, 0.1288], ["O", 0.6811, 0.7021, 0.7168], ["N", 0.3002, 0.2414, 0.689], ["O", 0.8124, 0.2915, 0.7089], ["O", 0.6147, 0.8938, 0.3392], ["O", 0.6724, 0.7982, 0.4377], ["Sc", 0.7933, 0.8805, 0.3647], ["N", 0.2733, 0.0819, 0.7856], ["O", 0.8894, 0.9726, 0.2918], ["O", 0.136, 0.5852, 0.5848], ["O", 0.7578, 0.5146, 0.6077], ["Sc", 0.9442, 0.1652, 0.3074], ["Sc", 0.6717, 0.8083, 0.6495], ["Sc", 0.8128, 0.3403, 0.3472], ["Sc", 0.1041, 0.5192, 0.666], ["Sc", 0.8802, 0.7558, 0.8128], ["Sc", 0.2646, 0.4409, 0.748], ["O", 0.3986, 0.6368, 0.7735], ["Sc", 0.3924, 0.1275, 0.3077], ["N", 0.7758, 0.4743, 0.3], ["Sc", 0.435, 0.243, 0.7582], ["O", 0.029, 0.7716, 0.2842], ["O", 0.7197, 0.8282, 0.8182], ["Sc", 0.3797, 0.7736, 0.7319], ["O", 0.4736, 0.7916, 0.6382], ["N", 0.9202, 0.6408, 0.7575], ["O", 0.2081, 0.912, 0.4523], ["Sc", 0.2851, 0.7831, 0.5899], ["Sc", 0.5981, 0.4629, 0.3265], ["Sc", 0.6756, 0.3144, 0.6505], ["O", 0.6981, 0.8255, 0.5599], ["Sc", 0.3867, 0.5895, 0.603], ["Sc", 0.3278, 0.9539, 0.8139], ["Sc", 0.9862, 0.2732, 0.4295], ["O", 0.9622, 0.0753, 0.6058], ["O", 0.4107, 0.9795, 0.2636], ["O", 0.9819, 0.6153, 0.6587], ["O", 0.1449, 0.1718, 0.3249], ["O", 0.077, 0.2933, 0.245], ["O", 0.8467, 0.6451, 0.509], ["Sc", 0.8736, 0.1684, 0.6564], ["Sc", 0.9353, 0.2992, 0.7693], ["O", 0.5502, 0.5303, 0.5099], ["Sc", 0.8925, 0.6691, 0.3452], ["Sc", 0.2635, 0.0014, 0.5271], ["N", 0.2364, 0.9767, 0.3447], ["O", 0.108, 0.4915, 0.7514], ["Sc", 0.5745, 0.63, 0.7843], ["N", 0.2795, 0.7287, 0.3525], ["N", 0.5286, 0.1026, 0.3673], ["Sc", 0.7364, 0.2249, 0.5212], ["Sc", 0.8594, 0.0112, 0.5301], ["O", 0.0183, 0.7396, 0.8606], ["O", 0.4627, 0.325, 0.2596], ["Sc", 0.0299, 0.9361, 0.5993], ["N", 0.0212, 0.9772, 0.5064], ["O", 0.24, 0.7411, 0.6717], ["Sc", 0.4658, 0.3349, 0.5379], ["O", 0.6088, 0.2989, 0.5034], ["Sc", 0.0632, 0.4089, 0.5429], ["N", 0.6937, 0.0349, 0.4991], ["O", 0.4996, 0.3096, 0.6147], ["Sc", 0.3406, 0.9129, 0.3982], ["O", 0.8947, 0.4279, 0.5327], ["O", 0.4729, 0.8637, 0.4338], ["O", 0.3084, 0.4485, 0.2977], ["O", 0.3846, 0.6924, 0.5335], ["Sc", 0.1148, 0.5716, 0.3987], ["Sc", 0.6784, 0.0584, 0.4157], ["Sc", 0.7097, 0.6447, 0.5637], ["O", 0.6986, 0.5766, 0.8232], ["Sc", 0.3259, 0.5217, 0.4856], ["N", 0.6622, 0.4469, 0.404], ["Sc", 0.1548, 0.1926, 0.512], ["O", 0.9591, 0.9185, 0.7647], ["N", 0.2836, 0.4804, 0.6692], ["Sc", 0.5268, 0.2529, 0.4241], ["O", 0.9759, 0.2145, 0.5108], ["Sc", 0.8272, 0.9904, 0.7568], ["Sc", 0.5874, 0.0267, 0.2992], ["N", 0.0151, 0.1882, 0.7246], ["O", 0.1559, 0.2322, 0.4304], ["O", 0.8502, 0.7768, 0.6263], ["O", 0.4414, 0.433, 0.7624], ["N", 0.8949, 0.4187, 0.8286], ["N", 0.0265, 0.3876, 0.3496], ["N", 0.9714, 0.8772, 0.385], ["O", 0.7899, 0.1181, 0.7969], ["O", 0.7745, 0.1848, 0.2963], ["O", 0.411, 0.2822, 0.3632], ["Sc", 0.046, 0.6065, 0.8071], ["O", 0.1393, 0.9536, 0.6707], ["N", 0.3947, 0.9887, 0.5811], ["Sc", 0.2268, 0.8141, 0.2887], ["Sc", 0.2385, 0.2731, 0.2563], ["Sc", 0.1571, 0.0498, 0.4067], ["O", 0.6996, 0.6668, 0.3471], ["N", 0.7114, 0.9872, 0.6875], ["Sc", 0.4762, 0.4312, 0.6745], ["O", 0.2255, 0.1213, 0.5801], ["Sc", 0.9562, 0.6052, 0.5759], ["Sc", 0.8036, 0.621, 0.6827], ["O", 0.5559, 0.5921, 0.6216], ["Sc", 0.6156, 0.5992, 0.4316], ["Sc", 0.9963, 0.7987, 0.463], ["N", 0.5185, 0.1287, 0.6852], ["N", 0.4212, 0.5451, 0.4097], ["Sc", 0.1488, 0.4719, 0.2825], ["Sc", 0.2867, 0.3604, 0.3734], ["Sc", 0.6341, 0.1164, 0.7533], ["O", 0.1553, 0.6323, 0.2416], ["Sc", 0.5692, 0.834, 0.4996], ["N", 0.9656, 0.6166, 0.4117], ["Sc", 0.0568, 0.9559, 0.3002], ["O", 0.2146, 0.7769, 0.7737], ["O", 0.2174, 0.08, 0.2425], ["O", 0.028, 0.3419, 0.6243], ["Sc", 0.8143, 0.4718, 0.4605], ["Sc", 0.1302, 0.0786, 0.7343], ["Sc", 0.7402, 0.4433, 0.7887], ["O", 0.5924, 0.2445, 0.7962], ["N", 0.7911, 0.2754, 0.4312], ["O", 0.7247, 0.1873, 0.6047], ["O", 0.2813, 0.9149, 0.8922], ["Sc", 0.1027, 0.7794, 0.7077], ["N", 0.137, 0.4723, 0.4626], ["Sc", 0.4591, 0.7317, 0.3757], ["O", 0.4792, 0.938, 0.7767], ["Sc", 0.5591, 0.0117, 0.632], ["O", 0.1118, 0.8113, 0.5617], ["O", 0.8651, 0.0881, 0.3877], ["N", 0.2658, 0.3872, 0.5546], ["O", 0.342, 0.1874, 0.4802], ["Sc", 0.3496, 0.1129, 0.6427], ["Sc", 0.1733, 0.2769, 0.6346], ["O", 0.6493, 0.4329, 0.7095], ["H", 0.7972, 0.4793, 0.2595], ["H", 0.2349, 0.0453, 0.2097], ["H", 0.0745, 0.6217, 0.2244], ["H", 0.5084, 0.3348, 0.2255], ["H", 0.8442, 0.3556, 0.8602], ["H", 0.2863, 0.9905, 0.9116], ["H", 0.6961, 0.8662, 0.8483], ["H", 0.102, 0.8065, 0.8788]]}, "definitions": "The barrier for holes is the channel's valence edge less the insulator's, and that for electrons is the insulator's conduction edge less the channel's. By our own rule, the glass's valence edge passes over one filled level for every 20 anions, which in oxides usually puts it 0.2 to 0.7 eV under the highest, and with nitrogen can put it further. Its conduction edge passes over up to as many empty levels that are spread over fewer than ten atoms.", "run_times": ["r²SCAN and HSE06 on the channel in our DFT code, 2 runs (3 to 12 atoms): 24 to 45 s each on 16 vCPUs (AMD EPYC, Intel Xeon).", "melt, quench and vibrations of the glass with PET-MAD, 6 runs (106 atoms): 2,208 to 2,354 s each on 4 vCPUs (AMD EPYC).", "r²SCAN relaxation of the glass in our DFT code, 6 runs (106 atoms): 88 to 335 s each on 16 vCPUs (AMD EPYC, Intel Xeon).", "levels of the glass in our DFT code, once with HSE06 and twice with dielectric-dependent PBE0, 6 runs (106 atoms): 229 to 548 s each on 16 vCPUs (AMD EPYC, Intel Xeon).", "melt and quench of the film with PET-MAD, 16 runs (143 atoms): 2,053 to 2,684 s each on 4 vCPUs (AMD EPYC).", "relaxation of the sheet on the film with PET-MAD and D3, 16 runs (179 atoms): 189 to 720 s each on 4 vCPUs (AMD EPYC).", "r²SCAN+rVV10 relaxation of the stack in our DFT code, 16 runs (179 atoms): 80 to 306 s each on 16 vCPUs (AMD EPYC, Intel Xeon)."]}